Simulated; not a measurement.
{"formula": "TiSbS3", "space_group": "Pnma", "property": "plasma frequency and Fermi velocity", "method": {"name": "r²SCAN+rVV10", "program": "The DFT code and BoltzTraP2 26.3.1", "known_error": "In our tests on 28 metals, its plasma frequencies missed the measured ones by 13% in the median and were mostly too high, most of all in the magnets Fe and FeSn, at 1.7 and 2.6 times the measured."}, "notes": ["BoltzTraP2 interpolated the bands from 240 irreducible k-points. The sums over the Fermi surface are at 300 K, without spin–orbit coupling. The plasma frequency is Drude's, unscreened. All electrons are taken to have one mean free path λ, which isn't calculated. Correlations that make electrons heavier are left out.", "These are the figures of the magnetic order that is given, and can change much with that order.", "The remaining notes are on the crystal's structure and ground state.", "Without a U, r²SCAN+rVV10 can turn an insulating sulfide or selenide with moments into a metal, as r²SCAN did GaV₄S₈ in our tests, though most such metals had no gap in HSE06 either.", "r²SCAN+rVV10 can give a metal moments that are too large, or that the real one lacks, and can choose the wrong order."], "caution": "Some of these results are doubtful; see the notes after them.", "values": {"plasma_frequency_eV": 0.72, "rms_fermi_velocity_1e5_m_per_s": 1.43, "resistivity_times_mean_free_path_1e-16_ohm_m2": 151, "lowest_plasma_frequency_eV": 0.45, "highest_plasma_frequency_eV": 1.04, "resistivity_times_mean_free_path_along_best_axis_1e-16_ohm_m2": 83.6, "resistivity_times_mean_free_path_along_worst_axis_1e-16_ohm_m2": 286, "spin_polarisation_of_current_percent": 100}, "structure": {"cell": {"a": 8.717, "b": 3.618, "c": 13.454}, "sites": [["Ti", "4c", 0.1349, 0.25, 0.0412], ["Sb", "4c", 0.0299, 0.25, 0.6545], ["S", "4c", 0.0112, 0.25, 0.8835], ["S", "4c", 0.1727, 0.25, 0.4905], ["S", "4c", 0.286, 0.25, 0.2049]], "relaxed_in": "r²SCAN+rVV10", "starting_structure": "a calculated one from the Alexandria database"}, "ground_state": {"method": "r²SCAN+rVV10", "program": "dft", "energy_above_hull_meV_per_atom": 33, "magnetic_order": "ferromagnetic", "kind_of_order_is_decided_in_this_method": false}, "notes_on_the_results": {"notes": ["The plasma frequency is 1.04 eV along b, 0.53 along c and 0.45 along a, with a root mean square of 0.72.", "The resistivity times λ is 83.6 × 10⁻¹⁶ Ω m² along b, 226 along c and 286 along a, with a harmonic mean of 151.", "The mean plasma frequency is 0.72 eV for the majority spin and 0.01 eV for the minority spin, which add in squares. In these sums the two spins have 0.21 and 0.00 states per eV and atom. With one relaxation time, the current's spin polarisation is 100%, in favour of the majority spin.", "In this method it has few carriers, whose number rests on a slight overlap of the bands, so these figures are only rough.", "The remaining notes are on the crystal's structure and ground state.", "The magnetic order is undecided, since the lowest states are too close to rank with confidence."]}, "run_times": {"this_property": ["r²SCAN+rVV10 single point with band energies, 5 runs (20 atoms, 224 k-points, spin-polarised): from 40 s (bands at 46 k-points) to 79 s (bands at 320 k-points) on 16 vCPUs (AMD EPYC), summing to 5.1 min.", "BoltzTraP2, band interpolation and Boltzmann transport, 3 runs (20 atoms, 12 bands): from 3 s (46 irreducible k-points) to 3 s (240 irreducible k-points) on 4 vCPUs (AMD EPYC), summing to 9 s.", "Together these used 82 vCPU-minutes."]}}